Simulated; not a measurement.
{"material": "amorphous P₁₅Ge₅Te₄₅S₃₅", "nominal_atomic_percent": {"Ge": 5.0, "P": 15.0, "S": 35.0, "Te": 45.0}, "how_its_cells_were_made": "A learned potential (a NEP) cooled 6 melts of about 100 atoms (starting temperature 1200 K) at 0.7 K/ps, under 0.3 GPa, and another, PET-MAD, annealed them. VASP, in r²SCAN+rVV10 without spin, then relaxed each glass's atoms and volume at 0 K. The melts were cooled under a load, which was chosen to bring six trial glasses near their measured densities. So fast a quench leaves more disorder than a real glass has, and the composition may really crystallise or unmix.", "caution": "Some of these results are doubtful; see the notes after them.", "cell": "Number 5 of 6. One cell's values scatter about the glass's.", "atoms_in_the_cell": {"Ge": 5, "P": 14, "S": 34, "Te": 44}, "structure": {"method": "A learned potential's quench, last relaxed in r²SCAN+rVV10 by our DFT code.", "cubic_cell_side_angstrom": 14.366, "positions_angstrom": {"Ge": [[1.2, 7.74, 4.22], [14.05, 8.87, 1.21], [2.49, 10.36, 4.73], [0.89, 6.35, 13.7], [11.68, 1.53, 1.49]], "P": [[1.09, 3.28, 14.02], [4.53, 7.73, 10.04], [5.57, 13.28, 3.78], [0.21, 2.15, 3.28], [1.83, 3.85, 11.85], [11.71, 10.79, 5.61], [12.37, 10.59, 13.15], [2.68, 0.43, 13.38], [3.54, 13.56, 4.78], [3.56, 12.58, 6.81], [12.5, 11.32, 2.78], [11.19, 13.16, 13.92], [11.25, 0.46, 12.42], [12.19, 2.76, 5.03]], "S": [[1.8, 4.92, 0.83], [13.13, 12.44, 14.08], [11.97, 9.18, 0.41], [6.29, 7.9, 8.85], [4.7, 13.41, 8.11], [2.76, 2.06, 0.36], [1.24, 8.54, 14.03], [2.9, 1.02, 5.05], [12.88, 12.32, 4.64], [11.75, 9.57, 3.86], [12.25, 14.19, 10.79], [5.61, 11.44, 3.08], [12.46, 1.69, 13.5], [3.08, 8.7, 3.39], [2.68, 13.09, 0.13], [2.19, 5.94, 11.94], [2.15, 12.37, 3.75], [12.95, 3.61, 3.19], [1.12, 0.63, 12.17], [4.06, 10.61, 6.33], [1.44, 12.59, 7.23], [13.22, 5.55, 13.76], [10.4, 11.43, 12.99], [14.03, 1.72, 5.37], [10.32, 13.77, 1.22], [11.12, 1.02, 4.47], [9.34, 0.89, 12.12], [0.65, 9.43, 5.59], [14.06, 7.16, 2.62], [6.83, 13.99, 5.11], [0.17, 10.77, 2.23], [13.85, 0.61, 2.07], [14.29, 3.75, 10.96], [5.3, 0.1, 2.04]], "Te": [[3.45, 11.56, 12.51], [5.28, 5.84, 3.01], [8.75, 8.89, 2.29], [12.16, 6.51, 8.25], [3.05, 2.32, 8.72], [6.04, 6.77, 5.52], [8.03, 3.28, 13.78], [4.39, 4.72, 7.74], [0.69, 9.47, 9.93], [6.55, 2.78, 6.66], [8.85, 1.92, 3.78], [9.97, 7.9, 6.41], [7.95, 9.42, 4.89], [10.38, 9.03, 10.62], [8.14, 11.41, 7.86], [12.73, 6.47, 5.59], [7.0, 7.47, 13.15], [11.33, 3.78, 8.44], [12.47, 9.84, 8.92], [9.34, 11.94, 5.35], [10.04, 4.68, 0.54], [5.0, 1.26, 12.68], [9.72, 0.68, 7.76], [9.37, 4.57, 3.29], [10.39, 4.34, 11.03], [6.33, 9.07, 0.92], [11.71, 6.65, 11.92], [6.35, 13.97, 11.02], [7.0, 10.26, 10.72], [1.24, 13.92, 9.22], [5.53, 4.66, 10.5], [5.98, 2.38, 2.44], [7.65, 2.09, 9.08], [8.19, 5.21, 6.36], [10.21, 12.89, 9.33], [1.16, 5.52, 5.52], [7.81, 6.18, 10.04], [6.66, 11.92, 12.93], [2.78, 7.08, 8.29], [3.91, 3.61, 3.91], [5.81, 5.05, 13.76], [4.2, 10.28, 9.9], [0.87, 11.9, 11.26], [0.43, 3.01, 8.62]]}}, "density": {"method": "The volume that VASP's r²SCAN+rVV10 gave after the learned potential's quench.", "known_error": "It was about 4% under the measured density in 32 chalcogenide glasses and films.", "g_per_cm3": 4.2}, "thermal_conductivity": {"method": "Calculated by the harmonic theory of Allen and Feldman, in r²SCAN+rVV10 without spin, by our plane-wave PAW DFT code. That relaxed the cell's atoms again at its volume, to 0.003 eV/Å, and found its force constants by perturbation theory, at 300 eV and Γ. They were interpolated to 4×4×4 wavevectors, with the long-ranged forces of the Born charges. A mode's diffusivity sums its couplings to the others by the heat flux, and we gave that sum's delta function a Gaussian's standard deviation of 0.44 meV, which is four spacings of the lower half of the modes. The modes have Bose–Einstein statistics, and the structure is frozen at every temperature. Anharmonicity, the long free paths of sound waves, any electrons' heat and a film's interfaces are left out.", "known_error": "It usually reads low, and it failed its check on changes. For about 35 chalcogenide glasses and films at room temperature, it gave a median of about 0.75 of the measured value, and 0.6 to 1.15 for eight in ten. Most bulk selenides read about 0.7, as did Ge₂Sb₂Te₅, the best-measured film, while one laboratory's films and two Te-rich glasses mostly read high. It followed the changes among bulk Ge–Ga–Se glasses, but among like tellurides it did worse than assuming none. Other temperatures are unchecked, and many such glasses soften or crystallise below 600 K.", "at_300_k_w_per_m_k": 0.137, "along_x_y_and_z_at_300_k_w_per_m_k": [0.125, 0.156, 0.129], "by_temperature_w_per_m_k": {"100 K": 0.126, "150 K": 0.132, "200 K": 0.135, "250 K": 0.136, "300 K": 0.137, "400 K": 0.138, "500 K": 0.138, "600 K": 0.138}}, "dielectric_response": {"method": "Perturbation theory in r²SCAN+rVV10 by our DFT code, on one shifted k-point, with the ions' part from the harmonic modes at Γ. One soft mode can dominate that part in a cell.", "known_error": "These weren't checked against measurements, and defect levels in a quenched cell's gap can inflate them. In 99 chalcogenide cells the electronic constant was a median 6% above that of a method in VASP, and the static one 9%. In this cell, the program warned that the k-points may be too few for this response.", "electronic_dielectric_constant": 12.7, "static_dielectric_constant": 27.1, "mean_born_charges_e": {"Ge": 2.88, "P": 1.98, "S": -1.6, "Te": 0.28}}, "notes_on_the_results": {"caution": ["Some or all of this glass's cells have partly unmixed, into domains about as wide as a cell. So the values can depend on the cell's size, and needn't be a uniform glass's. "]}, "run_times": ["r²SCAN+rVV10 relaxation, perturbation theory with a field and Allen–Feldman sums in our DFT code (97 atoms): 714 s on 16 vCPUs (AMD EPYC)."]}